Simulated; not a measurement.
{"material": "amorphous HfSiO₄", "defect": "interstitial Au", "method": "These results are calculated by density functional theory, in the hybrid HSE06 unless a key names another functional. The film is modelled by 6 periodic cells, with no surface, which were chosen from 8 for a low energy, a wide gap and few dangling bonds. First the learned potential PET-MAD-S 1.6 quenched them from the melt at about 70 K/ps, with springs to keep hot anions from pairing. r²SCAN then aged each by keeping whichever of over 100 local disturbances lowered it, and r²SCAN+rVV10 relaxed it to zero stress. Plain r²SCAN then relaxed its atoms once more. Each site is a random hollow of a cell. The film only relaxes about the defect, and isn't melted or annealed with it, so an impurity that was there during growth may be bonded otherwise. The search can move the defect by a bond or more, and to another place at each charge. Our plane-wave PAW DFT code relaxed each charge at fixed volume and spin, first in r²SCAN (500 eV) from distorted starts and from the neighbouring charges' structures, and then in HSE06 (450 eV) from the best of those, and at some sites also from the bond that two holes make in the cell with nothing added, at Γ. Spin–orbit coupling and zero-point motion are left out. Charged cells have Kumagai and Oba's correction, and vertical levels that of Gake et al., both in our own code, with the film's dielectric constants from perturbation theory in r²SCAN, at Γ in one to three of its cells. A carrier that is trapped away from the defect gets a point charge of its own, even in a neutral cell. Where such a neutral has one pair and no spin, the defect's point charge is shifted by the dipole of the ions' moves. With a distant carrier the correction is rough, and can be off by more than the error stated below.", "known_error": "In our tests, mostly on vacancies, H and main-group guests in oxides and nitrides, a site's thermodynamic level in HSE06 moved by 0.05 eV in VASP at the same structures (root mean square), by 0.2 in a cell four times as large, and by 0.2 with 60% more starts, which moved a mean of six sites by 0.1. Most hardly moved, and a few by 1 eV or more. Those starts moved HSE06's vertical levels by 0.4 eV, and formation energies in both HSE06 and r²SCAN by 0.2, apart from two sites in Si₃N₄. Where we compared them, HSE06's gaps of such cells lay from about 1.5 eV under measured ones (SiO₂ and AlN) to about 1 over (Nb₂O₅), so whether a level near an edge is in a real film's gap isn't settled.", "check_against_measurements": "In HSE06, eleven vertical levels in amorphous oxides were 0.9 eV from measured absorption, photoemission and detrapping energies (root mean square), which misses our bar of 0.6, though an absorption also has the attraction that these leave out. The error in a change was 1.2 eV, against 2.1 for predicting none. HSE06's thermodynamic levels in two silicate glasses failed against redox potentials in melts: under 80% of pairs were in order, and changes were worse than predicting none. A melt compensates each charge and these cells don't, and the errors follow the defect's charge, by about 1 eV for each unit.", "definitions": "A level is the Fermi level at which two relaxed charges are equal in energy, whatever barrier lies between them. A vertical level keeps the atoms of its first charge, and has no attraction between electron and hole. Each method's edges are its own highest filled and lowest empty levels of the same cell with nothing added. They can be tail states, and they and the film's own traps can lie on the miscoordinated atoms that a fast quench leaves. U is the level at which a charge gains an electron less that at which it loses one. It is given only at sites where every carrier is on or beside the defect, and the spin on the Au changes in both steps with no bond between anions made or broken, so its mean needn't be the difference of the mean levels. A carrier counts as spread if under about half of it lies in a sphere of 15 atoms' volume. So small a cell can't hold a shallow, hydrogen-like state. A state with no unpaired electron is spin-restricted. Each method has its own state of each charge, which is the lowest that it found before any correction, except that one with a spread carrier has to be 0.7 eV lower to count, and one with a carrier trapped elsewhere 0.5 eV. Charges that weren't tried can be lower, as the film itself can trap further carriers. A bond is any contact within 0.45 Å of the covalent radii's sum that no third atom bridges at over 80°. But two cations, or two anions, that have two N or O neighbours in common count as bonded only if they share a filled orbital near the gap. Formation energies have the Fermi level at the method's own valence edge, and exchange atoms with fcc Au. They leave out what the glass itself gained, where undoing the defect shows a gain. If the Au held all the change, its formal valence would be the charge. An atom's spin or share is that in its Voronoi cell. Where a state lists contacts between the film's cations, two that have an N or O neighbour in common appear only if they share a filled orbital near the gap. A real bond can be missing from that list.", "charges_tried": ["+3", "+2", "+1", "0", "−1"], "site": "4 of 6", "place_angstrom": [4.46, 3.16, 6.71], "the_host_cells_atoms_by_number_of_bonds_in_r2scan": {"Hf": {"5": 4, "6": 9, "7": 5}, "O": {"2": 37, "3": 33, "4": 2}, "Si": {"4": 18}}, "structure_before_relaxing_made_from_the_r2scan_host": {"lattice_angstrom": [[11.671, 0.136, -0.065], [0.136, 11.793, 0.113], [-0.066, 0.114, 11.023]], "positions_angstrom": {"Hf1": [11.41, 11.2, 8.56], "Hf2": [4.65, 9.94, 5.41], "Hf3": [6.62, 8.73, 2.95], "Hf4": [5.67, 0.86, 3.98], "Hf5": [9.27, 8.8, 1.05], "Hf6": [10.23, 3.2, 1.16], "Hf7": [3.83, 8.27, 1.97], "Hf8": [5.29, 6.45, 5.55], "Hf9": [5.61, 5.52, 9.22], "Hf10": [6.31, 8.98, 8.08], "Hf11": [10.28, 2.3, 8.36], "Hf12": [6.39, 11.01, 0.47], "Hf13": [8.24, 10.66, 5.15], "Hf14": [5.71, 2.35, 0.66], "Hf15": [7.97, 11.83, 8.65], "Hf16": [9.15, 7.39, 5.7], "Hf17": [7.79, 4.68, 6.71], "Hf18": [9.25, 2.15, 4.93], "O19": [7.54, 10.64, 6.95], "O20": [0.67, 1.09, 8.43], "O21": [11.48, 3.58, 7.49], "O22": [1.17, 6.86, 9.68], "O23": [1.81, 2.32, 6.34], "O24": [0.93, 4.69, 5.54], "O25": [10.71, 7.82, 8.32], "O26": [3.38, 10.98, 4.02], "O27": [9.76, 3.53, 10.1], "O28": [8.96, 8.13, 10.3], "O29": [9.8, 1.26, 1.34], "O30": [9.29, 5.88, 3.7], "O31": [0.27, 10.84, 6.74], "O32": [4.72, 10.29, 7.57], "O33": [9.98, 5.2, 1.3], "O34": [6.14, 0.87, 2.03], "O35": [3.28, 0.73, 7.89], "O36": [2.2, 9.01, 2.75], "O37": [5.1, 0.8, 10.74], "O38": [0.75, 9.47, 9.25], "O39": [7.55, 3.04, 0.27], "O40": [1.28, 7.79, 7.23], "O41": [2.63, 3.85, 2.88], "O42": [7.49, 4.55, 8.91], "O43": [5.82, 8.44, 6.19], "O44": [0.48, 3.04, 1.47], "O45": [7.77, 3.82, 4.8], "O46": [8.24, 8.19, 7.69], "O47": [6.71, 10.28, 9.63], "O48": [8.19, 11.91, 10.83], "O49": [2.85, 3.02, 0.34], "O50": [10.01, 11.86, 4.85], "O51": [3.21, 7.4, 0.32], "O52": [4.95, 3.49, 9.88], "O53": [6.02, 0.78, 8.04], "O54": [11.15, 2.63, 5.03], "O55": [9.58, 10.19, 8.83], "O56": [1.72, 5.28, 0.78], "O57": [2.62, 9.2, 5.48], "O58": [9.0, 2.96, 6.75], "O59": [11.02, 7.04, 5.2], "O60": [4.76, 8.36, 3.94], "O61": [8.16, 2.05, 8.95], "O62": [5.77, 5.23, 7.15], "O63": [3.35, 5.34, 9.81], "O64": [4.64, 2.51, 4.15], "O65": [10.49, 0.72, 9.95], "O66": [5.55, 7.44, 8.97], "O67": [5.17, 9.63, 1.46], "O68": [9.67, 0.57, 7.51], "O69": [6.45, 5.68, 0.0], "O70": [5.45, 6.95, 2.13], "O71": [7.2, 4.95, 2.42], "O72": [1.85, 6.92, 4.72], "O73": [10.32, 10.45, 0.78], "O74": [4.59, 5.15, 4.21], "O75": [0.56, 10.4, 4.23], "O76": [7.75, 9.99, 1.79], "O77": [9.26, 3.27, 3.03], "O78": [0.17, 5.55, 3.18], "O79": [9.28, 5.81, 6.89], "O80": [6.27, 10.54, 4.17], "O81": [7.31, 6.32, 5.37], "O82": [7.77, 7.42, 1.72], "O83": [2.49, 3.04, 8.75], "O84": [10.49, 7.73, 2.14], "O85": [10.0, 9.55, 5.61], "O86": [8.04, 8.71, 4.37], "O87": [7.51, 0.94, 4.7], "O88": [4.97, 3.69, 1.9], "O89": [4.8, 0.22, 5.76], "O90": [3.67, 6.99, 6.59], "Si91": [9.37, 8.56, 8.81], "Si92": [6.72, 6.18, 1.47], "Si93": [3.33, 3.66, 9.94], "Si94": [0.61, 7.98, 8.66], "Si95": [10.43, 6.18, 2.49], "Si96": [9.82, 11.92, 0.34], "Si97": [11.12, 10.73, 5.34], "Si98": [4.7, 0.16, 7.4], "Si99": [4.22, 3.85, 3.33], "Si100": [2.11, 9.98, 4.02], "Si101": [0.49, 3.26, 6.1], "Si102": [2.05, 1.76, 7.84], "Si103": [0.53, 5.99, 4.7], "Si104": [2.3, 6.34, 10.68], "Si105": [8.12, 3.38, 9.85], "Si106": [1.89, 3.8, 1.45], "Si107": [8.33, 4.56, 3.47], "Si108": [2.34, 7.66, 6.06], "Au109": [4.46, 3.16, 6.71]}}, "gap_in_hse06_ev": 5.93, "gap_in_r2scan_ev": 4.77, "levels": [{"charges": "+3/+2", "above_valence_edge_in_hse06_ev": 0.6, "below_conduction_edge_in_hse06_ev": 5.34, "above_valence_edge_in_r2scan_ev": -0.18}, {"charges": "+2/+1", "above_valence_edge_in_hse06_ev": 0.59, "below_conduction_edge_in_hse06_ev": 5.34, "above_valence_edge_in_r2scan_ev": -0.09}, {"charges": "+1/0", "above_valence_edge_in_hse06_ev": 3.88, "below_conduction_edge_in_hse06_ev": 2.05, "above_valence_edge_in_r2scan_ev": 2.99}, {"charges": "0/−1", "above_valence_edge_in_hse06_ev": 3.16, "below_conduction_edge_in_hse06_ev": 2.78, "above_valence_edge_in_r2scan_ev": 2.2}, {"charges": "+3/+1", "above_valence_edge_in_hse06_ev": 0.6, "below_conduction_edge_in_hse06_ev": 5.34, "above_valence_edge_in_r2scan_ev": -0.14}, {"charges": "+1/−1", "above_valence_edge_in_hse06_ev": 3.52, "below_conduction_edge_in_hse06_ev": 2.41, "above_valence_edge_in_r2scan_ev": 2.6}], "vertical_levels": [{"from_charge": "+3", "to_charge": "+2", "above_valence_edge_in_hse06_ev": 2.54, "below_conduction_edge_in_hse06_ev": 3.39}, {"from_charge": "+2", "to_charge": "+1", "above_valence_edge_in_hse06_ev": 2.22, "below_conduction_edge_in_hse06_ev": 3.72}, {"from_charge": "+1", "to_charge": "0", "above_valence_edge_in_hse06_ev": 5.68, "below_conduction_edge_in_hse06_ev": 0.25}, {"from_charge": "0", "to_charge": "+1", "above_valence_edge_in_hse06_ev": 2.02, "below_conduction_edge_in_hse06_ev": 3.92}, {"from_charge": "0", "to_charge": "−1", "above_valence_edge_in_hse06_ev": 4.79, "below_conduction_edge_in_hse06_ev": 1.14}, {"from_charge": "−1", "to_charge": "0", "above_valence_edge_in_hse06_ev": 1.27, "below_conduction_edge_in_hse06_ev": 4.66}], "u_by_charge_in_hse06_ev": {"+2": 0.0, "+1": 3.29, "0": -0.72}, "states_in_hse06": [{"charge": "+3", "unpaired_electrons": 0, "carriers": "on or beside the defect", "lowest_of_the_charges_tried_at_fermi_levels": "below 0.60 eV", "formation_energy_in_r2scan_ev": 0.07, "correction_included_in_hse06_ev": 2.4, "bonds_of_the_added_Au": "O at 1.95, O at 2.00, O at 2.04, O at 2.06 Å", "other_minima": [{"uncorrected_energy_over_this_in_hse06_ev": -0.06, "unpaired_electrons": 0, "carriers": "some trapped elsewhere in the film"}, {"uncorrected_energy_over_this_in_hse06_ev": 0.4, "unpaired_electrons": 2, "carriers": "some trapped elsewhere in the film"}], "unpaired_electrons_tried_in_either_method": [0, 2], "starts": {"HSE06": 4, "r²SCAN": 26}, "largest_force_ev_per_angstrom": 0.024, "relaxed_positions_of_atoms_that_moved_over_0.15_angstrom": {"Hf1": [11.43, 11.17, 8.39], "Hf2": [4.46, 9.78, 5.28], "Hf6": [10.54, 3.16, 1.17], "Hf7": [3.74, 8.34, 2.1], "Hf8": [5.34, 6.67, 5.48], "Hf10": [6.37, 9.19, 7.92], "Hf11": [10.13, 2.31, 8.36], "Hf14": [5.51, 2.14, 0.88], "Hf15": [8.26, 11.74, 8.81], "Hf16": [9.2, 7.5, 5.61], "O19": [7.52, 10.84, 7.06], "O20": [0.43, 1.15, 8.52], "O21": [11.35, 3.66, 7.65], "O22": [1.18, 6.9, 9.94], "O23": [1.75, 2.55, 6.57], "O24": [0.65, 4.74, 5.62], "O26": [3.27, 10.31, 3.48], "O27": [9.55, 3.36, 10.22], "O29": [10.06, 1.24, 1.26], "O31": [0.25, 10.93, 6.57], "O32": [4.66, 10.39, 7.39], "O33": [10.21, 5.12, 1.27], "O34": [6.09, 0.59, 2.03], "O35": [2.81, 0.54, 7.8], "O36": [1.86, 8.4, 2.79], "O39": [7.1, 3.01, 0.15], "O40": [1.45, 7.57, 7.45], "O41": [2.9, 3.71, 3.06], "O43": [6.06, 8.69, 6.02], "O44": [0.87, 3.0, 1.38], "O46": [8.32, 8.25, 7.56], "O47": [6.71, 10.42, 9.55], "O48": [8.15, 11.92, 10.99], "O49": [3.51, 3.18, 0.47], "O50": [9.88, 11.85, 4.73], "O51": [3.37, 7.49, 0.34], "O52": [4.89, 3.53, 9.16], "O53": [5.3, 1.24, 7.47], "O54": [11.11, 2.56, 5.21], "O56": [2.09, 5.27, 0.96], "O57": [2.3, 9.22, 5.44], "O59": [11.1, 7.26, 5.08], "O60": [4.78, 8.19, 3.98], "O61": [7.94, 1.99, 8.9], "O62": [5.54, 5.12, 7.03], "O64": [4.78, 2.75, 5.19], "O65": [10.15, 0.56, 9.77], "O66": [5.8, 7.46, 8.69], "O69": [6.27, 5.66, 0.05], "O72": [2.02, 6.7, 4.98], "O75": [0.38, 10.3, 4.03], "O79": [9.4, 5.85, 6.73], "O83": [2.3, 2.87, 9.12], "O88": [5.18, 2.72, 2.88], "O89": [4.16, 0.12, 5.38], "O90": [3.89, 7.64, 6.52], "Si94": [0.66, 7.92, 8.8], "Si97": [11.04, 10.74, 5.21], "Si98": [4.18, 0.18, 7.04], "Si99": [4.34, 3.72, 3.88], "Si100": [1.83, 9.62, 3.84], "Si101": [0.34, 3.34, 6.25], "Si102": [1.81, 1.79, 7.98], "Si104": [2.43, 6.41, 10.81], "Si105": [7.92, 3.3, 9.86], "Si106": [2.25, 3.79, 1.58], "Si107": [8.43, 4.53, 3.35], "Au109": [5.03, 3.15, 7.14]}}, {"charge": "+2", "unpaired_electrons": 1, "carriers": "on or beside the defect", "formation_energy_in_r2scan_ev": -0.1, "correction_included_in_hse06_ev": 1.29, "bonds_of_the_added_Au": "O at 2.08, O at 2.09, O at 2.22 Å", "atoms_with_most_spin": [{"atom": "Au109", "spin": 0.57}, {"atom": "O64", "spin": 0.18, "from_the_added_atom_angstrom": 2.2, "bonds": "Si at 1.66, Hf at 2.22, Au at 2.22 Å"}], "unpaired_electrons_tried_in_either_method": [1], "starts": {"HSE06": 1, "r²SCAN": 22}, "largest_force_ev_per_angstrom": 0.014, "relaxed_positions_of_atoms_that_moved_over_0.15_angstrom": {"Hf4": [5.67, 1.02, 3.92], "Hf6": [10.46, 3.14, 1.21], "Hf8": [5.32, 6.6, 5.5], "Hf14": [5.5, 2.23, 0.73], "Hf17": [7.93, 4.76, 6.72], "O21": [11.41, 3.64, 7.67], "O22": [1.11, 6.85, 9.86], "O23": [1.81, 2.57, 6.53], "O24": [0.7, 4.81, 5.69], "O26": [3.24, 10.82, 3.9], "O27": [9.65, 3.43, 10.24], "O33": [10.13, 5.11, 1.3], "O34": [6.11, 0.66, 1.94], "O36": [2.1, 8.77, 2.8], "O39": [7.26, 2.99, 0.25], "O40": [1.36, 7.69, 7.39], "O41": [2.83, 3.74, 3.09], "O44": [0.76, 2.96, 1.49], "O47": [6.64, 10.4, 9.52], "O49": [3.33, 3.12, 0.56], "O52": [4.95, 3.47, 9.69], "O53": [5.82, 1.01, 7.75], "O54": [11.16, 2.63, 5.19], "O56": [1.93, 5.22, 0.93], "O59": [11.02, 7.25, 5.08], "O62": [5.72, 5.03, 7.08], "O64": [4.74, 2.69, 5.04], "O66": [5.71, 7.41, 8.8], "O69": [6.3, 5.66, 0.06], "O72": [1.91, 6.83, 4.85], "O75": [0.46, 10.28, 4.22], "O79": [9.42, 5.89, 6.82], "O83": [2.33, 2.9, 9.1], "O88": [5.17, 2.81, 2.72], "O89": [4.61, 0.23, 5.58], "Si98": [4.52, 0.18, 7.22], "Si99": [4.32, 3.72, 3.81], "Si100": [1.99, 9.81, 4.02], "Si101": [0.4, 3.37, 6.27], "Si102": [1.94, 1.81, 7.94], "Si106": [2.13, 3.76, 1.62], "Au109": [5.46, 2.96, 7.12]}}, {"charge": "+1", "unpaired_electrons": 0, "carriers": "on or beside the defect", "lowest_of_the_charges_tried_at_fermi_levels": "above 0.60 eV and below 3.52 eV", "formation_energy_in_r2scan_ev": -0.2, "correction_included_in_hse06_ev": 0.44, "bonds_of_the_added_Au": "O at 2.08, O at 2.10 Å", "unpaired_electrons_tried_in_either_method": [0, 2], "starts": {"HSE06": 1, "r²SCAN": 21}, "largest_force_ev_per_angstrom": 0.028, "relaxed_positions_of_atoms_that_moved_over_0.15_angstrom": {"O26": [3.32, 10.85, 3.96], "O36": [2.15, 8.86, 2.76], "O53": [5.92, 0.92, 7.86], "O62": [5.71, 4.99, 7.12], "O66": [5.64, 7.38, 8.85], "O89": [4.67, 0.19, 5.68], "Au109": [5.63, 2.9, 7.31]}}, {"charge": "0", "unpaired_electrons": 1, "carriers": "on or beside the defect", "formation_energy_in_r2scan_ev": 2.8, "bonds_of_the_added_Au": "Hf at 2.98 Å", "atoms_with_most_spin": [{"atom": "Au109", "spin": 0.57}], "unpaired_electrons_tried_in_either_method": [1], "starts": {"HSE06": 1, "r²SCAN": 19}, "largest_force_ev_per_angstrom": 0.019, "relaxed_positions_of_atoms_that_moved_over_0.15_angstrom": {"O62": [5.8, 5.45, 7.18], "Au109": [5.3, 2.95, 6.64]}}, {"charge": "−1", "unpaired_electrons": 0, "carriers": "on or beside the defect", "lowest_of_the_charges_tried_at_fermi_levels": "above 3.52 eV", "formation_energy_in_r2scan_ev": 5.0, "correction_included_in_hse06_ev": -0.16, "bonds_of_the_added_Au": "Hf at 2.90, Hf at 2.97, Hf at 2.97 Å", "other_minima": [{"uncorrected_energy_over_this_in_hse06_ev": 0.13, "unpaired_electrons": 0}], "unpaired_electrons_tried_in_either_method": [0], "starts": {"HSE06": 2, "r²SCAN": 20}, "largest_force_ev_per_angstrom": 0.023, "relaxed_positions_of_atoms_that_moved_over_0.15_angstrom": {"Hf6": [10.04, 3.27, 1.29], "Hf10": [6.24, 8.71, 8.06], "Hf12": [6.38, 10.9, 0.33], "Hf16": [9.23, 7.42, 5.53], "O43": [5.94, 8.44, 6.06], "O44": [0.31, 3.03, 1.55], "O45": [7.68, 3.74, 4.9], "O47": [6.72, 10.14, 9.54], "O49": [2.67, 2.99, 0.33], "O51": [3.06, 7.34, 0.41], "O52": [4.9, 3.52, 10.03], "O56": [1.56, 5.23, 0.78], "O62": [6.38, 6.25, 7.37], "O66": [5.25, 7.54, 9.25], "O74": [4.48, 5.22, 4.09], "O77": [9.2, 3.49, 3.17], "O79": [9.19, 5.85, 6.68], "O81": [7.27, 6.05, 4.88], "Si106": [1.74, 3.76, 1.46], "Si107": [8.1, 4.85, 3.75], "Au109": [4.85, 3.92, 6.83]}}]}